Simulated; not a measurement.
{"formula": "AgZn2MnS4", "space_group": "I-42m", "property": "magnetic ground state among collinear orders", "method": {"name": "r²SCAN", "program": "dft", "known_error": "On metals of V to Ni other than oxides and halides in our tests, it told rightly whether a magnet has a net moment or is an antiferromagnet in 82 of 96, made strong magnets' net moments 14% too large on average, and gave moments to 13 of 22 that have no magnetic order. Its competing phases and elements may have used any of our builds. Put on one zero, their energies agreed within 0.13 meV per atom in nine of ten, but about one magnetic run in fifty ended in another state."}, "notes": ["The moments are spins alone, and a site's is that within a sphere whose radius is about 0.4 of its atom's shortest bond.", "The polarisation is averaged over about 0.1 eV.", "Without a U, r²SCAN can turn an insulating sulfide or selenide with moments into a metal, as r²SCAN did GaV₄S₈ in our tests, though most such metals had no gap in HSE06 either.", "r²SCAN can give a metal moments that are too large, or that the real one lacks, and can choose the wrong order."], "caution": "Some of these results are doubtful; see the notes after them.", "structure": {"cell": {"a": 5.388, "c": 11.333}, "sites": [["Ag", "2a", 0, 0, 0], ["Zn", "4d", 0, 0.5, 0.25], ["Mn", "2b", 0, 0, 0.5], ["S", "8i", 0.2362, 0.2362, 0.3683]], "relaxed_in": "r²SCAN", "starting_structure": "a calculated one from the Alexandria database"}, "values": {"magnetic_order": "ferromagnetic", "kind_of_order_is_decided_in_this_method": true, "net_moment_μB_per_formula_unit": 4.0, "magnetisation_T": 0.28, "site_moments_μB": {"Ag": -0.08, "Mn": 3.84, "S": -0.06}, "spin_polarisation_at_fermi_level_percent": 100, "whole_band_gap_of_the_insulating_spin_eV": 2.33, "list_of_orders": [{"order": "parallel spins", "energy_meV_per_magnetic_atom": 0}, {"order": "spins opposed in all of the Mn–Mn pairs at 5.39 Å and half at 6.83 Å", "energy_meV_per_magnetic_atom": 36}, {"order": "spins opposed in none of the Mn–Mn pairs at 5.39 Å and all at 6.83 Å", "energy_meV_per_magnetic_atom": 45}, {"order": "spins opposed in 1/4 of the Mn–Mn pairs at 5.39 Å and 1/4 at 6.83 Å", "energy_meV_per_magnetic_atom": 63}]}, "ground_state": {"method": "r²SCAN", "program": "dft", "energy_above_hull_meV_per_atom": 65}, "notes_on_the_results": {"notes": ["By their coarse meshes of k-points, the list's energies can be several meV off.", "This is the lowest state found from seven collinear starts. The list's distances and energies, per Mn, are from rougher runs with fewer k-points, on the structure relaxed from parallel spins. With the two compared states relaxed and with the full k-points, the best other state lies 33 meV per Mn higher. The list leaves out further states, from +127 up.", "The Mn ions lie on a symmetry axis and, by a rough count from the net moment, may have their d level partly filled. Uniform strains that split it led to no clearly lower state, but no run started from a Jahn–Teller distortion that alternates from ion to ion. So r²SCAN could have missed a gap that needs such a distortion, or an order of the orbitals or charges.", "It is a half-metal, with its gap in the minority spin."]}}